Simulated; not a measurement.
{"formula": "BaIn2Al2", "space_group": "I4/mmm", "property": "optical response and colour of a metal", "method": {"name": "r²SCAN", "program": "dft", "known_error": "In our tests on 21 metals, its reflectance near 633 nm missed the measured one by 4 percentage points in the median, but by 19 to 28 in copper, TiN and AuAl₂, and in an earlier test by 38 in VN."}, "notes": ["The spectrum is that of independent particles, without local fields or spin–orbit coupling. The free electrons' damping isn't calculated, but taken as 0.1 eV. The transitions between bands are smeared by 0.1 eV, and their lifetimes, which would smooth peaks and dips, are left out.", "A reflectance is a flat surface's at normal incidence, and the colour is that of its mirror reflection in daylight. They and ε are means over polarisations. The film is free-standing and has that mean ε, and the sunlight is AM1.5G. The sphere is far smaller than the wavelength, and a value for a range is a mean over photon energy.", "The lowest plasmon is taken as the first energy at which ε₁ rises through zero with an ε₂ under 2, or under 5 if that zero is sharp. The strongest peak of energy loss can lie far higher. Over 8 eV ε₁ often grazes zero, so the plasmon can be many eV wide, and another zero could have counted. Its energy hasn't been tested against measurement."], "caution": "The crystal's structure or ground state is in some doubt; see the notes after the results.", "structure": {"cell": {"a": 4.815, "c": 11.496}, "sites": [["Ba", "2a", 0, 0, 0], ["In", "4d", 0, 0.5, 0.25], ["Al", "4e", 0, 0, 0.3854]], "relaxed_in": "r²SCAN", "starting_structure": "a calculated one from the Open Quantum Materials Database"}, "values": {"unscreened_plasma_energy_of_free_electrons_eV": 4.07, "least_unscreened_plasma_energy_over_polarisations_eV": 2.44, "polarisation_of_plasmon_and_onset": "across c", "lowest_plasmon_eV": 11.09, "interband_onset_eV": null, "reflectance_percent": {"450 nm": 66, "550 nm": 61, "633 nm": 59, "650 nm": 59}, "permittivity_at_633_nm": {"ε1": 0.59, "ε2": 29}, "interband_ε2": {"0.5 eV": 34, "0.75 eV": 26, "1 eV": 22, "1.25 eV": 27, "1.5 eV": 28, "2 eV": 29, "3 eV": 15, "5 eV": 4.1}, "colour_CIELAB": {"L*": 82, "a*": 0, "b*": -4, "C*": 4}, "sunlight_absorbed_by_an_opaque_piece_percent": 38, "daylight_through_a_10_nm_film_percent": 15, "width_of_hyperbolic_range_eV": 0.08, "absorption_of_a_small_sphere_in_water_um2_per_um3": {"400 to 700 nm": 10, "700 to 1350 nm": 4.5}, "mean_interband_ε2_from_800_to_2500_nm": 26}, "ground_state": {"method": "r²SCAN", "program": "dft", "energy_above_hull_meV_per_atom": 7, "magnetic_order": "none"}, "notes_on_the_results": {"notes": ["The free electrons' plasma energy is 4.07 eV (4.7 across c and 2.4 along c). The plasmon is given for light polarised across c, where the crystal conducts best. That polarisation's ε₁ first rises through zero at 1.34 eV, but with an ε₂ of 23 that is too damped to count as a plasmon. The lowest zero that is sharp, or has little loss, is the plasmon at 11.09 eV.", "Up to 8 eV, the mean ε₂ of the transitions between bands has a local peak of 30 at 1.7 eV. For light polarised across c, the ε₂ of the transitions between bands is already over 1 at 0.3 eV, the lowest energy that is looked at, so no onset is given. A clear window, in which it stays under 1 just above the plasmon, is looked for only where the plasmon lies under 5 eV.", "At 633 nm, by axis, ε is −1.4 + 29i across c and 4.7 + 28i along c. Depending on the polarisation, it reflects 61% across c and 57% along c, a contrast of 4 points.", "The absorption of a small sphere of it in water has no strong, clear peak between 0.5 and 5 eV, but rises to 109 μm² per μm³ by 5 eV. The sphere's plasmon needs ε₁ near −3.5 and a small ε₂.", "From 0.62 eV to 0.70 eV the crystal is hyperbolic: ε₁ is negative for one polarisation and positive for another, and in both larger in size than ε₂. The loss matters least at 0.65 eV, where ε is −48 + 44i across c and 17 + 16i along c. Its lower end is set by the positive ε₁, and just beyond it ε is 15 + 16i along c. Its upper end is set by the negative ε₁, and just beyond it ε is −40 + 40i across c.", "The remaining notes are on the crystal's structure and ground state.", "Learned potentials relaxed some other structures of this formula and put them higher, and DFT didn't calculate them, so one may still be lower."]}, "run_times": {"this_property": ["r²SCAN single point with independent-particle optics (5 atoms, 512 k-points, 65 bands, k·p interpolation between the k-points): 43 s on 4 vCPUs (AMD EPYC)."]}}